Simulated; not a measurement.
{"formula": "SrCoAs2O7", "space_group": "P2_1/c", "property": "magnetic ordering temperature, exchange couplings and magnons", "method": {"name": "r²SCAN+U (U = 2.3 eV on Co) fit to collinear orders' energies, with a classical Monte Carlo", "program": "The DFT code and UppASD 6.0.2", "known_error": "On oxides and fluorides with a U it was mostly too low, and came within a quarter of the measured ordering temperature for 7 of 9 in our first test but only 1 of 11 in a second, where it gave 0.1 to 2 times the measured one, and it was far too high for a ferromagnetic iodide."}, "notes": ["These values belong to the calculated collinear order, which may well not be the real one, and another order would have others.", "The couplings are from the energies of collinear orders, with the relaxed crystal held. 14 runs were made, in cells of up to 88 atoms. The k-meshes have 8 to 16 points.", "The magnons are from linear spin-wave theory without anisotropy.", "The Curie–Weiss temperature is much rougher than an ordering temperature, and can have the wrong sign where couplings compete.", "A coupling's neighbours are the number of such pairs that an atom of its first site has, on average.", "With the same couplings, quantum spins S would have mean-field and Curie–Weiss temperatures (S + 1)/S times as large as these classical ones.", "With a U the couplings and magnons may still be too strong. Classical spins order too low, which can hide that in the temperature.", "The remaining notes are on the crystal's structure and ground state.", "In our tests on oxides, the gap in r²SCAN with a U missed measured ones by 0.5 eV on average, and was about as often too wide as too narrow.", "r²SCAN+U can choose the wrong magnetic order, or give one to a crystal that really has none."], "caution": "The crystal's structure or ground state is in some doubt; see the notes after the results.", "structure": {"cell": {"a": 5.54, "b": 8.386, "c": 14.119, "beta": 112.02}, "sites": [["Sr", "4e", 0.0101, 0.1708, 0.22], ["Co", "4e", 0.276, 0.6424, 0.6073], ["As", "4e", 0.3388, 0.1961, 0.0144], ["As", "4e", 0.4183, 0.0241, 0.6636], ["O", "4e", 0.0977, 0.1746, 0.9003], ["O", "4e", 0.1757, 0.0472, 0.7041], ["O", "4e", 0.2724, 0.0996, 0.1068], ["O", "4e", 0.3068, 0.6182, 0.7646], ["O", "4e", 0.3175, 0.1001, 0.5388], ["O", "4e", 0.3544, 0.6558, 0.4746], ["O", "4e", 0.501, 0.6651, 0.1539]], "relaxed_in": "r²SCAN+U (U = 2.3 eV on Co)", "starting_structure": "a measured one from the Crystallography Open Database"}, "values": {"neel_temperature_K": 3.4, "mean_field_temperature_K": 5.4, "curie_weiss_temperature_K": -1.2, "model_keeps_the_order": true, "magnon_bandwidth_meV": 1.3, "fastest_magnon_speed_km_per_s": 0.39, "slowest_magnon_speed_km_per_s": 0.18, "mean_spins_with_what_they_induce_μB": {"Co": 3.0}, "chief_couplings": [{"pair": "Co–Co", "distance_Å": 4.16, "neighbours": 1, "spins": "opposed", "J_meV": -0.03}, {"pair": "Co–Co", "distance_Å": 5.17, "neighbours": 1, "spins": "opposed", "J_meV": -0.06}, {"pair": "Co–Co", "distance_Å": 5.54, "neighbours": 2, "spins": "parallel", "J_meV": 0.27}, {"pair": "Co–Co", "distance_Å": 5.7, "neighbours": 2, "spins": "opposed", "J_meV": -0.37}, {"pair": "Co–Co", "distance_Å": 6.9, "neighbours": 1, "spins": "opposed", "J_meV": -0.01}]}, "ground_state": {"method": "r²SCAN+U", "program": "dft", "energy_above_hull_meV_per_atom": 0, "magnetic_order": "antiferromagnetic", "kind_of_order_is_decided_in_this_method": false}, "notes_on_the_results": {"notes": ["They are fitted to E = −Σ J e·e over pairs of unit vectors, so a positive J favours parallel spins. There are 7 couplings, out to 7.3 Å, which take in those of longer bonds. Of the couplings, 2 are too small to tell from none, and taken as none. The fit misses the energies by 0.00 meV per spin, where those energies span 1.4 meV per spin.", "All of one atom's couplings add up to: Co +1.40 meV. In such a sum each counts as positive where it favours this order. In the model, parallel spins lie 0.85 meV per spin above this order, with the structure held.", "In the model this order is stable against every small turn, so no spiral, canting or other order lies lower.", "The remaining notes are on the crystal's structure and ground state.", "The magnetic order is undecided, since the lowest states are too close to rank with confidence.", "The gap depends on the order: in r²SCAN+U and on the same k-points, another state, with a net moment of 1.5 μB per formula unit, has a gap that is 0.07 eV narrower."]}, "run_times": {"this_property": ["r²SCAN+U single point, 14 runs (spin-polarised): from 24 s (44 atoms, 16 k-points) to 69 s (88 atoms, 12 k-points) on 16 vCPUs (AMD EPYC), summing to 10 min.", "UppASD, classical Heisenberg Monte Carlo temperature scan with the model's ground state and spin waves (4 spins and 14 couplings per cell, supercells of some thousands of spins): 21 s on 16 vCPUs (Intel Xeon).", "Together these used 2.8 vCPU-hours."]}}